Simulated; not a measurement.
{"formula": "N2H4·H2O", "space_group": "P3_121", "property": "refractive index and optical absorption", "method": {"name": "r²SCAN+rVV10 by independent particles, moved to HSE06's gap, without excitons, local fields, phonons or spin–orbit coupling", "program": "dft", "known_error": "In our tests on three crystals of molecules or rare-gas atoms the refractive index was 6 to 9% too high, partly because their relaxed cells are denser than the measured ones."}, "notes": ["The onsets rest on HSE06's gap, which is too narrow in such crystals, and leave out excitons, which lower a real edge and so take back much of that error, or reverse it. In our two tests, that gap lay 0.3 and 0.4 eV above the measured edge of absorption.", "The remaining notes are on the crystal's structure and ground state.", "In a crystal of molecules, the gap in r²SCAN+rVV10 was typically 35 to 45% narrower than by G₀W₀ in our tests."], "structure": {"cell": {"a": 4.775, "c": 10.586}, "sites": [["O", "3a", 0.272, 0, "1/3"], ["N", "6c", 0.1661, 0.4116, 0.188], ["H", "6c", 0.075, 0.8525, 0.384], ["H", "6c", 0.1556, 0.6907, 0.777], ["H", "6c", 0.2196, 0.6273, 0.2289]], "relaxed_in": "r²SCAN+rVV10", "starting_structure": "a calculated one from the Materials Cloud three-dimensional crystals database, as copied in the data set Massive Atomic Diversity"}, "values": {"refractive_index_at_long_wavelengths": 1.48, "electronic_permittivity": 2.2, "refractive_index_at_589_nm": 1.49, "refractive_index_at_589_nm_by_polarisation": {"across c": 1.5, "along c": 1.48}, "birefringence_at_long_wavelengths": 0.019, "birefringence_at_589_nm": 0.019, "abbe_number": 72, "onset_of_direct_absorption_at_1_per_μm_eV": 6.85, "onset_above_band_gap_eV": 0.45, "onset_of_direct_absorption_at_10_per_μm_eV": 7.54, "direct_absorption_at_589_nm_per_μm": 0, "efficiency_of_an_ideal_solar_cell_0.5_μm_thick_by_direct_absorption_percent": 0.0}, "ground_state": {"method": "r²SCAN+rVV10", "program": "dft", "energy_above_hull_meV_per_atom": 141, "magnetic_order": "none"}, "notes_on_the_results": {"notes": ["Every transition is moved up by 1.32 eV, which makes the least direct gap 6.46 eV, as in HSE06. The band gap in HSE06 is 6.40 eV, and without phonons nothing is absorbed between the two.", "The transition across r²SCAN+rVV10's least direct gap, at Γ, is weak: its Kane energy 2|p|²/m is 0.01 eV, as a mean over polarisations (0.00 across c and 0.03 along c). The first transition at that point whose mean Kane energy is 1 eV or more lies 1.64 eV higher.", "Direct absorption that is under 1 per μm, but can still matter in a thick piece, begins at the least direct gap of 6.46 eV.", "The polarisations' onsets lie close together: their spread, from where one reaches 1 per μm to where all do, is 0.01 eV.", "Up to 13 eV, the mean ε₂, smoothed by 0.1 eV, has a peak of 0.96 at 9.7 eV."]}, "run_times": {"this_property": ["HSE06 single point with band energies (27 atoms, 36 k-points, bands at 3 k-points): 18 s on 16 vCPUs (AMD EPYC).", "r²SCAN+rVV10 single point with independent-particle optics (27 atoms, 108 k-points, 91 bands, k·p interpolation between the k-points): 43 s on 4 vCPUs (AMD EPYC).", "r²SCAN+rVV10 single point with independent-particle optics (27 atoms, 108 k-points, 1 k-point for the optics, 41 empty bands): 22 s on 4 vCPUs (AMD EPYC).", "Together these used 9.1 vCPU-minutes."]}}